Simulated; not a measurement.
{"formula": "CsBe2VF8", "space_group": "R-3", "property": "orbital make-up of the electronic states", "method": {"name": "r²SCAN+U (U = 1 eV on V), with Löwdin's projections of the states", "program": "our DFT code", "known_error": "In our tests on eleven compounds of Cr to Ni, VASP's U, which acts on other orbitals than our DFT code's, gave the d states 1 to 9 points more of the valence edge, in one made the lowest empty state another band's, and moved the d states' centre up by up to 0.4 eV and the anion's p down by up to 0.6 in the five where those were compared, while another choice of orbitals often changes a share by 10 to 60% of itself."}, "notes": ["Our DFT code projects the states on free atoms' orbitals, made orthogonal by Löwdin's method, and our own script averages over energy, so counts and shares are approximate.", "A shell's centre is the mean energy of the middle 80% of its filled states, over all its element's atoms, and its marks are the means around their 10% and 90% points. Its count includes its share of the bonds, so a formally empty shell has one too.", "What a shell has below the lowest energy that is counted, as in the 2s bands of N, O and F, is left out, so its count can be short.", "Energies are from the valence-band top, and states are counted down to −12 eV, or −17 for Cs 5p. A shell may have gaps between its marks, so its centre is a mean and needn't be a level. Weight in a distant band can pull a mark far out, and the centre too.", "The U lowers the filled states of the shell that it acts on and raises the empty ones, so these figures depend on its size.", "The shares of the highest filled and the lowest empty state are means over any states that are degenerate with them. Those within 0.3 eV can differ, since a flatter band nearby can outweigh that state.", "The rest of the states lies in shells that aren't named, such as most elements' outer s, or in no orbital, as between the atoms. Most metals' empty p shells aren't projected on, so their neighbours' counts and shares take in part of that weight.", "The empty d shell of Cs isn't projected on, so the other atoms' shares take in part of that weight.", "These states are calculated without spin–orbit coupling, which would split Cs 5p.", "The remaining notes are on the crystal's structure and ground state.", "In our tests on five chlorides and bromides, the gap in r²SCAN with a U was up to 1.5 eV too narrow. We have tested no fluoride, whose gap may be several eV too narrow.", "r²SCAN+U can choose the wrong magnetic order, or give one to a crystal that really has none."], "caution": "The crystal's structure or ground state is in some doubt; see the notes after the results.", "values": {"filled_shells": {"Cs 5p": {"electrons_per_atom": 5.9, "centre_eV": -6.03, "lower_mark_eV": -6.3, "upper_mark_eV": -4.8}, "V 3d": {"electrons_per_atom": 2.9, "centre_eV": -2.21, "lower_mark_eV": -6.5, "upper_mark_eV": 0.0}, "F 2p": {"electrons_per_atom": 5.6, "centre_eV": -4.38, "lower_mark_eV": -6.5, "upper_mark_eV": -2.6}}, "shares_within_0.3_eV_of_the_valence_band_top_percent": {"V 3d": 82, "F 2p": 16, "the rest": 2}, "shares_within_0.3_eV_of_the_conduction_band_bottom_percent": {"V 3d": 88, "F 2p": 10, "the rest": 1}, "shares_of_the_highest_filled_state_percent": {"V 3d": 79, "F 2p": 19, "the rest": 1}, "shares_of_the_lowest_empty_state_percent": {"V 3d": 89, "F 2p": 9, "the rest": 2}, "other_spins_edge_below_the_valence_band_top_eV": 2.37, "other_spins_edge_above_the_conduction_band_bottom_eV": 1.29, "top_and_bottom_have_opposite_spins": false}, "structure": {"cell": {"a": 4.906, "c": 25.697}, "sites": [["Cs", "3a", 0, 0, 0], ["Be", "6c", 0, 0, 0.2328], ["V", "3b", 0, 0, 0.5], ["F", "6c", 0, 0, 0.2907], ["F", "18f", 0.0139, 0.3921, 0.8775]], "relaxed_in": "r²SCAN+U (U = 1 eV on V)", "starting_structure": "a calculated one from the Alexandria database"}, "ground_state": {"method": "r²SCAN+U", "program": "our DFT code", "energy_above_hull_meV_per_atom": 5, "magnetic_order": "ferromagnetic", "kind_of_order_is_decided_in_this_method": false}, "notes_on_the_results": {"notes": ["The highest energy at which Cs 5p holds most of the states is −5.95 eV, with no empty range between that and the next filled states.", "The remaining notes are on the crystal's structure and ground state.", "The magnetic order is undecided, since the lowest states are too close to rank with confidence.", "The electrons with a U may settle in several states, and this is the lowest that a search found in this cell."]}, "run_times": {"this_property": ["Our DFT code, r²SCAN+U single point with density of states (12 atoms, 6×6×6 k-mesh, 13×13×13 k-mesh for the density of states, spin-polarised): 68 s on 16 vCPUs (Intel Xeon)."]}}